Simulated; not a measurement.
{"formula": "NaTlUSe3", "space_group": "P2_1/m", "property": "band gap", "method": {"name": "HSE06, without phonons or spin–orbit coupling", "program": "dft", "known_error": "We have no test on such magnets, and in our tests on four magnetic dioxides of actinides HSE06 missed the measured gap by 0.3 eV on average."}, "notes": ["Spin–orbit coupling, which is left out, may narrow this gap.", "In our tests on 202 insulators with thallium, it took 0.15 eV off the gap in the median, and up to 1.0.", "HSE06 with spin–orbit coupling isn't set up here for magnets.", "Coordinates of k are in the reciprocal axes of the conventional cell.", "The remaining notes are on the crystal's structure and ground state.", "A partly filled 5f shell has several states in r²SCAN, and a calculation can end in one that is up to 0.1 eV per atom above the lowest, with another gap and another ranking of the magnetic orders.", "The ground state's moments on uranium are the spins alone, without the orbital moments that spin–orbit coupling brings. The real moments on uranium, and their order, may be quite different, or they may vanish.", "r²SCAN puts the filled 5f levels of uranium too high and the empty ones too low, which can close a gap, and then makes its magnetic order unreliable.", "r²SCAN+rVV10 can give a metal moments that are too large, or that the real one lacks, and can choose the wrong order."], "caution": "Some of these results are doubtful; see the notes after them.", "structure": {"cell": {"a": 7.961, "b": 4.215, "c": 10.028, "beta": 93.69}, "sites": [["Na", "2e", 0.2363, 0.25, 0.487], ["Tl", "2e", 0.9393, 0.25, 0.8379], ["U", "2e", 0.5798, 0.25, 0.1857], ["Se", "2e", 0.3068, 0.25, 0.9844], ["Se", "2e", 0.5701, 0.25, 0.6743], ["Se", "2e", 0.8827, 0.25, 0.3325]], "relaxed_in": "r²SCAN+rVV10", "starting_structure": "a calculated one from the Alexandria database"}, "values": {"band_gap_eV": 1.76, "gap_type": "direct", "valence_top_at": "zone-boundary point k = (0.5, 0, 0)", "conduction_bottom_at": "zone-boundary point k = (0.5, 0, 0)", "least_direct_gap_eV": 1.76, "band_gap_with_spin_orbit_eV": null}, "ground_state": {"method": "r²SCAN+rVV10", "program": "dft", "energy_above_hull_meV_per_atom": 26, "band_gap_eV": 0.0, "band_gap_with_spin_orbit_eV": 0.0, "magnetic_order": "ferromagnetic", "kind_of_order_is_decided_in_this_method": false}, "notes_on_the_results": {"notes": ["Both edges belong to the majority spin.", "HSE06's state is the lower of two that were found with the d or f orbitals filled differently, by 1 meV per atom.", "The structure was relaxed as a metal's, since r²SCAN+rVV10 leaves it no gap.", "The remaining notes are on the crystal's structure and ground state.", "The magnetic order is undecided, since the lowest states are too close to rank with confidence.", "The magnetic order is in doubt, since the runs that ranked the orders may have filled the orbitals differently.", "Spin–orbit coupling takes the ground state's density of states at the Fermi level from 0.36 to 0.80 per eV per atom. So large a change may come from a sharp peak, and is then unreliable."]}, "run_times": {"this_property": ["HSE06 single point with band energies (12 atoms, 48 k-points, bands at 8 k-points, spin-polarised): 43 min on 16 vCPUs (Intel Xeon).", "HSE06 single point with band energies (12 atoms, 48 k-points, bands at 8 k-points, spin-polarised): 26 min on 32 vCPUs (Intel Xeon).", "PBEsol+U single point, 2 runs (12 atoms, 8 k-points, spin-polarised): 26 s to 4.8 min each on 4 vCPUs (Intel Xeon).", "PBEsol+U search for the lowest filling of the orbitals (12 atoms, 8 k-points, spin-polarised, light settings): 14 min on 4 vCPUs (Intel Xeon).", "Together these used 27 vCPU-hours."]}}